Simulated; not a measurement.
{"material": "amorphous Al₈₆Ti₁₄ oxide", "nominal_atomic_percent": {"Al": 33.46, "O": 61.09, "Ti": 5.45}, "how_its_cells_were_made": "The learned potential PET-MAD-S 1.6 cooled 6 melts of about 102 atoms (starting temperature 3000 to 3500 K) at 66 to 78 K/ps, with its pressure corrected to DFT's, to 45% of their starting temperature, and then to 300 K in a few ps. VASP, in r²SCAN+rVV10 without spin, then relaxed each glass's atoms and volume at 0 K. Springs kept the hot anions from pairing. So fast a quench leaves more disorder than a real glass has, and the composition may really crystallise or unmix.", "cell": "Number 4 of 6. One cell's values scatter about the glass's.", "atoms_in_the_cell": {"Al": 34, "O": 61, "Ti": 5}, "structure": {"method": "A learned potential's quench, last relaxed in r²SCAN+rVV10 by our DFT code.", "cubic_cell_side_angstrom": 10.212, "positions_angstrom": {"Al": [[1.34, 7.33, 2.66], [6.25, 3.67, 5.63], [6.38, 2.8, 8.62], [8.98, 8.27, 7.71], [9.69, 0.7, 6.76], [3.41, 5.6, 0.06], [6.51, 5.58, 0.51], [2.91, 9.32, 3.77], [6.2, 2.12, 1.1], [1.64, 1.0, 9.94], [9.1, 2.2, 1.34], [8.43, 5.64, 8.67], [0.76, 10.15, 2.47], [0.62, 3.81, 0.15], [10.12, 4.6, 3.27], [3.21, 1.99, 2.45], [4.48, 1.07, 5.44], [0.98, 8.53, 5.69], [5.59, 0.03, 2.79], [7.9, 9.16, 5.11], [6.97, 4.22, 2.86], [4.59, 7.06, 2.54], [6.57, 7.12, 6.36], [2.51, 0.7, 7.3], [7.73, 6.79, 3.21], [9.21, 7.65, 0.51], [3.99, 4.82, 3.65], [7.81, 0.32, 9.36], [7.63, 1.67, 4.39], [5.35, 5.07, 7.73], [3.49, 2.95, 9.63], [8.06, 9.7, 1.95], [0.89, 5.86, 7.98], [5.9, 10.11, 7.53]], "O": [[2.86, 1.79, 0.77], [7.65, 7.13, 7.83], [4.95, 1.69, 2.4], [6.39, 3.96, 1.22], [0.23, 2.06, 0.04], [7.21, 10.05, 3.6], [6.0, 1.82, 5.14], [2.77, 8.52, 5.33], [9.43, 8.42, 5.99], [7.82, 1.99, 0.06], [1.09, 0.06, 6.31], [5.63, 4.16, 4.0], [5.18, 2.3, 9.82], [0.84, 8.79, 3.69], [8.97, 9.99, 8.07], [5.36, 8.58, 2.07], [2.48, 1.96, 8.54], [2.21, 0.67, 3.16], [4.38, 6.63, 4.25], [2.31, 4.17, 0.2], [6.34, 6.19, 2.31], [0.67, 7.37, 1.05], [9.41, 0.68, 2.29], [6.61, 9.04, 6.36], [8.09, 6.33, 0.14], [2.97, 8.01, 2.57], [6.43, 5.35, 6.29], [1.77, 9.82, 8.65], [3.58, 8.8, 10.09], [3.79, 5.58, 1.92], [5.17, 6.69, 0.0], [1.53, 6.96, 6.62], [2.29, 6.6, 9.24], [7.69, 2.5, 2.76], [9.99, 3.73, 1.75], [6.88, 4.62, 8.89], [3.35, 4.9, 5.45], [8.57, 9.3, 0.25], [10.12, 7.55, 8.85], [8.44, 5.18, 3.34], [9.31, 5.4, 7.07], [6.93, 1.27, 7.98], [4.27, 0.22, 7.01], [1.23, 9.8, 0.83], [6.56, 0.27, 1.24], [4.46, 10.07, 4.16], [1.36, 4.28, 6.91], [2.94, 1.91, 5.82], [7.34, 7.47, 4.73], [1.02, 5.89, 3.49], [9.75, 2.35, 7.29], [7.99, 3.26, 5.34], [8.69, 0.59, 5.33], [6.28, 9.36, 9.06], [2.92, 3.39, 3.48], [5.43, 3.33, 7.18], [8.59, 8.0, 2.3], [4.19, 4.61, 9.01], [0.35, 3.52, 4.63], [10.09, 4.94, 9.27], [4.74, 6.84, 7.11]], "Ti": [[2.12, 3.54, 5.44], [1.72, 8.35, 9.77], [3.37, 6.8, 5.88], [5.26, 8.57, 0.16], [9.57, 3.78, 6.28]]}}, "density": {"method": "The volume that VASP's r²SCAN+rVV10 gave after the learned potential's quench.", "known_error": "It was 4% from the measured density (root mean square) in 45 oxide glasses and dense films.", "g_per_cm3": 3.33}, "thermal_conductivity": {"method": "Calculated by the harmonic theory of Allen and Feldman, in r²SCAN+rVV10 without spin, by our plane-wave PAW DFT code. That relaxed the cell's atoms again at its volume, to 0.003 eV/Å, and found its force constants by perturbation theory, at 500 eV and Γ. They were interpolated to 4×4×4 wavevectors, with the long-ranged forces of the Born charges. A mode's diffusivity sums its couplings to the others by the heat flux, and we gave that sum's delta function a Gaussian's standard deviation of 1.5 meV, which is four spacings of the lower half of the modes. The modes have Bose–Einstein statistics, and the structure is frozen at every temperature. Anharmonicity, the long free paths of sound waves, any electrons' heat and a film's interfaces are left out.", "known_error": "It usually reads low, and it failed its check on films. For about 55 bulk oxide glasses at room temperature, it gave a median 0.8 of the measured value, and 0.65 to 1.1 for eight in ten. About a quarter of those were measured as diffusivities, which we multiplied by our own heat capacities. For 19 oxide and nitride films the median was 0.8 too, but that range was 0.5 to 1.6, and it predicted the changes between one laboratory's films no better than assuming none. In–Zn and In–Ga–Zn oxides read 0.45 to 0.75, and no oxide of Hf or Zr could be checked. Other temperatures are nearly unchecked, and the cold values can be much lower still, as Si₃N₄'s was at 100 K.", "cautions": ["Some of these results are doubtful; see the notes after them."], "at_300_k_w_per_m_k": 1.48, "along_x_y_and_z_at_300_k_w_per_m_k": [1.49, 1.57, 1.38], "by_temperature_w_per_m_k": {"100 K": 0.547, "150 K": 0.877, "200 K": 1.14, "250 K": 1.33, "300 K": 1.48, "400 K": 1.67, "500 K": 1.78, "600 K": 1.85}, "notes_on_the_results": {"cautions": ["In this cell, halving or doubling the Gaussian changes the value at 100 K by 12%."]}}, "dielectric_response": {"method": "Perturbation theory in r²SCAN+rVV10 by our DFT code, on a shifted 2×2×2 mesh, with the ions' part from the harmonic modes at Γ. One soft mode can dominate that part in a cell.", "known_error": "These weren't themselves checked against measurements. In 356 oxide cells both constants were a median 2% above those of a method in VASP, whose static constant erred by about 25% against measured oxides. That one was 1.6 to 1.8 times too high for five of nine films with much La or Zr, and only 0.4 to 0.6 of the four highest measured constants, those of Nb₂O₅, SrTa₂O₆, LaLuO₃ and a bismuth borate.", "electronic_dielectric_constant": 3.17, "static_dielectric_constant": 10.4, "mean_born_charges_e": {"Al": 2.87, "O": -1.94, "Ti": 4.09}}, "run_times": ["r²SCAN+rVV10 relaxation, perturbation theory with a field and Allen–Feldman sums in our DFT code (100 atoms): 347 s on 16 vCPUs (AMD EPYC)."]}